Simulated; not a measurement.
{"formula": "CaSnSiS4", "space_group": "P2_1/m", "property": "Bader charges", "method": {"name": "r²SCAN+rVV10, with Bader's analysis of the density", "program": "our DFT code", "known_error": "In our tests on over 100 crystals, our DFT code's and VASP's mean charges of an element differed by 0.01 e in the median, and by about 0.3 e at most, in perchlorates, where our DFT code's match a calculation with all the electrons."}, "notes": ["Sites are numbered by element in the order of the structure's list, and are given only where an element's atoms differ by 0.05 e or more.", "A Bader charge is not an oxidation state: in a salt it's usually smaller, and in an alloy it also counts how the atoms share the space.", "Our own script averages the atoms' charges, and gives any maximum of the density on a bond between two like atoms of a non-metal or metalloid to those atoms.", "The values leave out spin–orbit coupling.", "The remaining notes are on the crystal's structure and ground state.", "The gap in r²SCAN+rVV10 is typically 20 to 30% too narrow, by our tests."], "values": {"mean_charges_e": {"Ca": 1.55, "Sn": 1.19, "Si": 2.69, "S": -1.36}, "charges_of_unlike_sites_e": {"S1": -1.36, "S2": -1.4, "S3": -1.33}, "mean_basin_volumes_Å3": {"Ca": 13.7, "Sn": 22.9, "Si": 5.4, "S": 29.5}}, "structure": {"cell": {"a": 6.584, "b": 6.489, "c": 7.875, "beta": 107.93}, "sites": [["Ca", "2e", 0.2401, 0.25, 0.068], ["Sn", "2e", 0.2404, 0.25, 0.5967], ["Si", "2e", 0.7642, 0.25, 0.1938], ["S", "2e", 0.5883, 0.25, 0.3727], ["S", "2e", 0.589, 0.25, 0.9178], ["S", "4f", 0.0176, 0.0027, 0.7567]], "relaxed_in": "r²SCAN+rVV10", "starting_structure": "a calculated one from the Alexandria database"}, "ground_state": {"method": "r²SCAN+rVV10", "program": "our DFT code", "energy_above_hull_meV_per_atom": 55, "magnetic_order": "none"}, "run_times": {"this_property": ["Our DFT code, r²SCAN+rVV10 single point with Bader charges (14 atoms, 120 k-points): 13 s on 16 vCPUs (AMD EPYC)."]}}